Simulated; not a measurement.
{"formula": "La3Cu2Sn4", "space_group": "C2/m", "property": "relaxed structure and formation energy", "method": {"name": "r²SCAN", "program": "dft", "known_error": "On alloys and other crystals with few anions or none in our tests, it missed measured formation enthalpies by 0.05 eV per atom and volumes by 1.5% on average. Its competing phases and elements may have used any of our builds. Put on one zero, their energies agreed within 0.13 meV per atom in nine of ten, but about one magnetic run in fifty ended in another state."}, "notes": ["The values with spin–orbit coupling rest on a further run, with no atom moved. All the others leave it out.", "The hull is built from a list of measured and predicted phases of these elements, in the same method. Most of those were relaxed by a learned potential and then loosely by DFT, which in a few left the potential's cell as it was.", "In our tests the cohesive energies of 22 transition metals missed by 0.4 eV per atom on average, and a compound carries its elements' errors in proportion.", "The states at the Fermi level are averaged over about 0.1 eV.", "A label such as La1 counts that element's sites, in the structure's order.", "The formation energy is relative to double hcp La, fcc Cu and grey Sn.", "Our list of phases has no other structure of this formula, so none was compared.", "r²SCAN puts grey tin, the reference for Sn, about 0.1 eV per atom too far below white tin, the metal (against the real difference in Mehl et al., arXiv:2010.07168). So a metal's formation energy can be about 0.1 eV too high for each Sn atom, as our fit to measured intermetallics also finds, with a wide scatter. That changes its energy above the hull only where elemental Sn is a competing phase."], "structure": {"cell": {"a": 11.923, "b": 4.586, "c": 8.995, "beta": 101.89}, "sites": [["La", "2a", 0, 0, 0], ["La", "4i", 0.3422, 0, 0.3342], ["Cu", "4i", 0.3959, 0, 0.7154], ["Sn", "4i", 0.068, 0, 0.3845], ["Sn", "4i", 0.2879, 0, 0.9292]], "relaxed_in": "r²SCAN", "before_relaxation": {"source": "a calculated one from the Alexandria database", "space_group": "C2/m", "cell": {"a": 11.881, "b": 4.627, "c": 9.034, "beta": 103.15}, "sites": [["La", "2a", 0, 0, 0], ["La", "4i", 0.3419, 0, 0.3332], ["Cu", "4i", 0.3934, 0, 0.7129], ["Sn", "4i", 0.0684, 0, 0.3858], ["Sn", "4i", 0.2892, 0, 0.9312]]}}, "values": {"formation_energy_eV_per_atom": -0.714, "energy_above_hull_meV_per_atom": 0, "cohesive_energy_eV_per_atom": 4.34, "band_gap_eV": 0.0, "states_at_fermi_level_per_eV_per_atom": 0.47, "unenhanced_sommerfeld_coefficient_mJ_per_K2_per_mol_of_atoms": 1.11, "density_g_per_cm3": 7.03, "volume_Å3_per_atom": 26.74, "magnetic_order": "none", "formation_energy_with_spin_orbit_eV_per_atom": -0.717, "band_gap_with_spin_orbit_eV": 0.0, "states_at_fermi_level_with_spin_orbit_per_eV_per_atom": 0.47, "dimensions_of_bonding": 3, "is_polar": false, "nearest_neighbours_Å": {"Cu–Sn": 2.53, "La–Cu": 3.25, "La–Sn": 3.38}, "neighbours": {"La1": "8 Sn (4 at 3.38, 2 at 3.39 and 2 at 3.62 Å) and 4 Cu at 3.47 Å", "La2": "4 Cu (1 at 3.25, 1 at 3.36 and 2 at 3.60 Å) and 8 Sn at 3.39 to 3.57 Å", "Cu": "3 Sn at 2.53 Å and 6 La at 3.25 to 3.60 Å", "Sn1": "2 Cu at 2.53 Å (130° apart), 1 Sn at 2.89 Å and 6 La (2 at 3.39, 2 at 3.42 and 2 at 3.49 Å)", "Sn2": "1 Cu at 2.53 Å, 2 Sn at 2.86 Å and 6 La at 3.38 to 3.62 Å"}, "lowest_mixture_of_other_formulas": [{"formula": "La4Cu2Sn5", "space_group": "C2/m", "share_of_atoms": 0.815, "formation_energy_eV_per_atom": -0.746, "structure_is_by_analogy": true}, {"formula": "LaCu2Sn2", "space_group": "P4/nmm", "share_of_atoms": 0.185, "formation_energy_eV_per_atom": -0.501, "structure_is_from": "the Materials Project"}], "energy_above_that_mixture_meV_per_atom": -14}, "notes_on_the_results": {"notes": ["DFT reaches this structure both by itself and after a learned potential has taken the relaxation's first steps. No distortion of lower symmetry was looked for, except any that an order of spins or orbitals brings, so the crystal may be unstable against one.", "The relaxed crystal is itself among the listed phases, one from Alexandria.", "No lower state came from starting with parallel or opposed spins."]}, "run_times": {"relaxation_and_ground_state": ["The learned potential PET-MAD, first guess at the structure, which DFT may not use (9 atoms): 9 s on 4 vCPUs (AMD EPYC).", "r²SCAN single point, 5 runs (9 atoms): from 15 s (180 k-points, light settings) to 17 s (162 k-points, light settings) on 4 vCPUs (AMD EPYC), summing to 80 s.", "r²SCAN single point, 9 runs: from 10 s (9 atoms, 162 k-points, spin-polarised, light settings) to 31 s (18 atoms, 90 k-points, spin-polarised, light settings) on 16 vCPUs (AMD EPYC), summing to 2.4 min.", "r²SCAN relaxation, 2 runs (9 atoms): 19 s (192 k-points, 6 steps) and 26 s (432 k-points, 4 steps) on 16 vCPUs (AMD EPYC).", "r²SCAN relaxation (9 atoms, 60 k-points, 4 steps): 18 s on 4 vCPUs (AMD EPYC).", "r²SCAN single point with band energies (9 atoms, 200 k-points, bands at 241 k-points): 17 s on 16 vCPUs (AMD EPYC).", "r²SCAN single point with density of states (9 atoms, 100 k-points, 800-point k-mesh for the density of states): 14 s on 16 vCPUs (AMD EPYC).", "r²SCAN+SOC single point with density of states (9 atoms, 100 k-points, 800-point k-mesh for the density of states): 53 s on 16 vCPUs (AMD EPYC).", "Together these used 80 vCPU-minutes."]}}